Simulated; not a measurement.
{"formula": "BaNiO3", "space_group": "P6_3/mmc", "property": "point defect", "of": {"defect": "O vacancy"}, "method": {"name": "DD-RSH-CAM supercell at one k-point, with the atoms held where r²SCAN left them after a search in PBEsol, and corrected for its size", "program": "VASP 6.6.1, with our DFT code for the band gap and the permittivities, and pydefect 0.10.1 for the correction", "known_error": "Seven anion vacancies' levels were 0.2 eV from measured ones on average."}, "notes": ["Charges from +2 to −2 were calculated, in a supercell of 60 atoms whose images lie 9.6 Å apart. There, at one mean-value k-point, away from Γ, VASP relaxed nine defect structures with PBEsol, and then, with r²SCAN, the best at each charge that the defect held. A relaxation stops, often at its first step in the second functional, once it is predicted to gain under 4 meV more in the first or 8 meV in the second, and that gain is counted. One that runs out of steps may have up to 50 meV left. The size correction (after Kumagai and Oba) uses a static permittivity of 12 to 103 by axis.", "VASP then ran DD-RSH-CAM on four of the defect's structures and on the perfect cell, with the atoms held. Those are the states that were stable in r²SCAN or might become so, and the hybrid hasn't tested any other charge. The valence-band top is the perfect cell's highest level, moved by r²SCAN's step from its k-point to the true top, and the gap of 4.3 eV is DD-RSH-CAM's by our DFT code. DD-RSH-CAM's share of exact exchange falls from 100% at short range to 18% at long range, which is the inverse of the crystal's electronic permittivity, and is half way between at 0.3 Å. Where a band edge is made of d levels whose shell isn't full, DD-RSH-CAM's gap can be far too wide: by 1 to 3 eV in the monoxides from MnO to NiO (Liu et al., 2020, J. Phys.: Condens. Matter 32, 015502). In our tests it is 0.7 eV too wide in TiO₂, whose shell is empty, and in LiCoO₂, whose cobalt has no moment, it is 6.5 eV where HSE06 gives 4.2.", "The host's Ni may turn high-spin beside a defect, which wasn't sought, so lower states may have been missed.", "The remaining notes are on the crystal's structure and ground state.", "The gap in r²SCAN is typically 20 to 30% too narrow, by our tests."], "caution": "Some of these results are doubtful; see the notes after them.", "values": {"host_band_gap_eV": 4.32, "stable_charges": null, "transition_levels": [{"charges": "+1/-1", "above_valence_band_eV": null, "below_conduction_band_eV": null}]}, "structure": {"cell": {"a": 5.65, "c": 4.779}, "sites": [["Ba", "2c", "1/3", "2/3", 0.25], ["Ni", "2a", 0, 0, 0], ["O", "6h", 0.8533, 0.7066, 0.25]], "relaxed_in": "r²SCAN", "starting_structure": "a calculated one from the Materials Project"}, "ground_state": {"method": "r²SCAN", "program": "our DFT code", "energy_above_hull_meV_per_atom": 0, "magnetic_order": "none"}, "notes_on_the_results": {"notes": ["As the Fermi level rises through the gap, the defect's charge seems to go from +1 to −1. (+1/−1) isn't settled: at a charge of 0, a further hole may well be held like the one before it, but this method can't show by how much. Whatever that state's energy, the charges +1 and −1 cross 2.08 eV above the valence-band top and 2.24 eV below the conduction-band bottom, so the acceptor level is at least that deep. The charge of +1 may not be stable at all, since the state at a charge of 0 may lie lower.", "Counting from the valence-band top, the study from r²SCAN's energies, in HSE06's gap of 3.3 eV, has (+2/+1) at 1.10 eV; (+1/0) at 1.80 eV; (0/−1) at 2.46 eV. That puts (+2/+1) 2.15 eV, (+1/0) 1.45 eV and (0/−1) 0.79 eV below HSE06's conduction-band bottom.", "At a charge of +1, with one unpaired electron, its 2 nearest Ni (at first 1.87 Å away) move about 0.1 Å outwards. At a charge of −1, with one unpaired electron, its 2 nearest Ni (at first 1.87 Å away) move about 0.05 Å inwards.", "At a charge of −1, DD-RSH-CAM leaves a force of 3.1 eV/Å, net of any in the perfect cell, on an atom, so that state might gain up to some tenths of an eV by relaxing.", "At a charge of +1 and −1 the host's own atoms have taken moments in the hybrid, which the runs without spin lack. That can make it far too stable, so these levels and energies can't be trusted.", "These further numbers aren't settled. By DD-RSH-CAM's own states, at +2, +1, 0 and −1, (0/−1) lies 2.20 eV inside the valence band.", "The remaining notes are on the crystal's structure and ground state.", "The crystal's relaxation began in space group P6_3mc with 10 atoms in the primitive cell, and ended within 0.03 Å of the higher symmetry of space group P6_3/mmc."]}, "run_times": {"this_property": ["Our DFT code, r²SCAN DFPT permittivity and Born charges with their ground state (10 atoms, 150 k-points, further k-points of its own for the field's response): 8 s on 16 vCPUs (AMD EPYC).", "Our DFT code, RPA@r²SCAN dielectric matrix at one q-point with its ground state (10 atoms, 2×2×2 k-mesh, 1,186 empty bands, 150 eV screening cutoff): 16 s on 16 vCPUs (AMD EPYC).", "Our DFT code, DD-RSH-CAM single point (10 atoms, 80 k-points): 19 s on 16 vCPUs (AMD EPYC).", "Our DFT code, DD-RSH-CAM's screened stand-in single point with band energies, 2 runs (10 atoms, 80 k-points): 29 s (bands at 1 k-point) and 33 s (bands at 2 k-points) on 16 vCPUs (AMD EPYC).", "Our DFT code, r²SCAN single point (10 atoms, 80 k-points): 7 s on 4 vCPUs (AMD EPYC).", "Our DFT code, HSE06 single point with band energies (10 atoms, 80 k-points, bands at 2 k-points): 26 s on 16 vCPUs (AMD EPYC).", "Our DFT code, r²SCAN single point with band energies (10 atoms, 150 k-points, bands at 4 k-points): 11 s on 4 vCPUs (AMD EPYC).", "Our DFT code, r²SCAN DFPT Γ-point phonons, permittivity and Born charges with their ground state (10 atoms, 150 k-points, further k-points of its own for the field's response): 18 s on 16 vCPUs (AMD EPYC).", "Our DFT code, r²SCAN DFPT Γ-point phonons with their ground state (10 atoms, 576 k-points): 32 s on 16 vCPUs (AMD EPYC).", "pydefect, finite-size charge corrections, 13 runs: 2 to 3 s each on 4 vCPUs, summing to 29 s.", "Its runs, timed or not, include those on the perfect crystal, and the semilocal search for the defect's structures."]}}